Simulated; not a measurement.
{"material": "amorphous Al₇₅Ba₂₀Si₅ oxide", "family": "optical oxide films and glasses", "design": {"base": "Al", "second": "Ba", "second_percent": 20, "third": "Si", "third_percent": 5, "fourth": null, "fourth_percent": 0}, "nominal_atomic_percent": {"Al": 30.93, "Ba": 8.25, "O": 58.76, "Si": 2.06}, "method": "The learned potential PET-MAD-S 1.6 cooled 6 melts of about 97 atoms (starting temperature 3400 to 4300 K) at 74 to 94 K/ps, with its pressure corrected to DFT's, to 45% of their starting temperature, and then to 300 K in a few ps. r²SCAN+rVV10 then relaxed each glass's atoms and volume at 0 K. Springs kept the hot anions from pairing. So fast a quench leaves more disorder than a real glass has, and the composition may really crystallise or unmix. VASP then calculated the cells in r²SCAN+rVV10 at one k-point, without spin. A cell counts as relaxed if no force is over 0.15 eV/Å. A learned potential proposes how the ions follow a strain or a field, and directions in which it slides are pinned. That can leave one cell's modulus a fifth too high. The moduli are Voigt's averages, an upper bound. Neighbours are counted within 1.32 times the cation's usual distance to its three nearest anions, and their means are over the cations. The mean bond length averages each kind of bond's median. The formation energy is from the elements' crystals and molecules, whose runs had their own cutoff and k-meshes, with no correction. The electrons' responses are plain r²SCAN's. The spectrum is of independent electrons on a finer mesh, with the empty bands raised by HSE06's shift. Tauc's line is fitted where α is 30,000 to 200,000 per cm, and no gap is given where it ends well below the cells' lowest transitions. The index is at 633 nm, from ε∞ in a finite field, with that spectrum's dispersion.", "check_against_measurements": {"summary": "Against measurements on dense films and bulk glasses of oxides and oxynitrides, this method's mean error, and its root-mean-square error in a change, were: density 1% low and 5% (45 cases); Young's modulus 18% low and 21% (29 cases); index 1% high and 3% (34 cases); dielectric constant κ 3% low and 37% (76 cases); Tauc gap 13% low and 23% (31 cases, and 1 with no value). Over amorphous materials of all sorts, they were 1% high and 2% for 50 bond lengths, and 1% high and 13% for 53 coordination numbers. No formation energy or thermal conductivity was compared.", "properties": {"density": {"bar": "met", "least_change_taken_as_resolved": "12%"}, "Young's modulus": {"bar": "missed, with an error in a change of 21% (23% among films), against a bar of 11% and 64% for predicting no change", "least_change_taken_as_resolved": "26%"}, "refractive index": {"bar": "missed, with an error in a change of 4.1% among films, against a bar of 3.5% and 19% for predicting no change", "least_change_taken_as_resolved": "7%"}, "dielectric constant κ": {"bar": "missed, with an error in a change of 37% (45% among films), against a bar of 15% and 90% for predicting no change", "least_change_taken_as_resolved": "57%"}, "Tauc gap": {"bar": "missed, with an error in a change of 23%, against a bar of 9% and 39% for predicting no change", "least_change_taken_as_resolved": "26%"}, "mean bond length": {"bar": "missed, with an error in a change of 2.7% among films, against a bar of 2% and 22% for predicting no change", "least_change_taken_as_resolved": "4%"}, "mean coordination number": {"bar": "missed, with an error in a change of 13% (15% among films), against a bar of 10% and 69% for predicting no change", "least_change_taken_as_resolved": "17%"}}}, "density_g_per_cm3": {"mean": 3.592, "standard_error": 0.039, "cells": 6}, "youngs_modulus_gpa": {"mean": 91.084, "standard_error": 2.143, "cells": 6}, "refractive_index": {"mean": 1.667, "standard_error": 0.008, "cells": 4}, "static_dielectric_constant": {"mean": 9.347, "standard_error": 0.318, "cells": 4}, "tauc_gap_ev": {"mean": 5.752, "standard_error": 0.029, "cells": 4}, "mean_coordination": {"mean": 4.912, "standard_error": 0.029, "cells": 6}, "mean_bond_length_angstrom": {"mean": 2.102, "standard_error": 0.008, "cells": 6}, "formation_energy_ev_per_atom": {"mean": -3.233, "standard_error": 0.005, "cells": 6}, "reuss_lower_bound_on_youngs_modulus_gpa": 82.187, "neighbours": {"Al": {"O": {"number": 4.222, "median_distance_angstrom": 1.775}}, "Ba": {"O": {"number": 7.729, "median_distance_angstrom": 2.833}}, "O": {"Al": {"number": 2.222, "median_distance_angstrom": 1.775}, "Ba": {"number": 1.085, "median_distance_angstrom": 2.833}, "Si": {"number": 0.14, "median_distance_angstrom": 1.628}}, "Si": {"O": {"number": 4.0, "median_distance_angstrom": 1.628}}}, "spectrum": {"note": "Near and below the gap it includes the defect states that so fast a quench leaves.", "photon_energy_ev": [4.8, 5.3, 5.8, 6.3, 6.8, 7.3, 7.8, 8.3, 8.8], "epsilon_2": [0.0, 0.008, 0.048, 0.134, 0.317, 0.625, 1.013, 1.409, 1.84]}, "notes_on_the_results": {"remarks": ["HSE06's highest filled and lowest empty levels at Γ, which may be a defect's, lie 5.17, 5.48, 5.00, 5.09 eV apart in the cells. It puts the six levels on each side of the gap 1.10 eV further apart, on average, than r²SCAN does.", "Tauc's line is fitted to the cells' mean r²SCAN spectrum of independent electrons, raised by that much, where α is 30,000 to 200,000 cm⁻¹. α first reaches 10,000 cm⁻¹ at 6.10 eV and 100,000 cm⁻¹ at 7.20 eV.", "The cells' own indices are 1.682, 1.681, 1.657, 1.648, and those cells' mean density is 3.597 g/cm³."]}, "run_times": ["melt and quench on the learned potential PET-MAD-S 1.6 (with VASP's single points, to correct its pressure), 6 runs (97 atoms): 3,511 to 10,864 s each on 4 vCPUs (AMD EPYC, Intel Xeon).", "r²SCAN+rVV10 relaxation in VASP, 6 runs (97 atoms): 221 to 686 s each on 16 vCPUs (AMD EPYC, Intel Xeon).", "r²SCAN response to a field in VASP, 4 runs (97 atoms): 1,077 to 2,407 s each on 16 vCPUs (AMD EPYC).", "r²SCAN+rVV10 force constants in VASP, 4 runs (97 atoms): 405 to 702 s each on 16 vCPUs (AMD EPYC, Intel Xeon).", "r²SCAN+rVV10 elastic constants in VASP, 6 runs (97 atoms): 728 to 1,331 s each on 16 vCPUs (AMD EPYC, Intel Xeon).", "HSE06 levels in VASP, 4 runs (97 atoms): 152 to 298 s each on 16 vCPUs (AMD EPYC).", "r²SCAN optical spectrum in VASP, 4 runs (97 atoms): 348 to 661 s each on 16 vCPUs (AMD EPYC, Intel Xeon)."]}